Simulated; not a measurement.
{"formula": "Eu3Pd4P4", "space_group": "Pmmm", "property": "Mössbauer parameters", "of": {"nucleus": "151Eu"}, "method": {"name": "r²SCAN", "program": "dft", "known_error": "In our tests its isomer shifts missed 26 measured ones by 1.3 mm/s on average, of a range of 14."}, "notes": ["The parameters are for atoms at rest. Velocities are for the γ ray of 21.54 keV. The coupling is eQVzz, for the ground level's tabulated quadrupole moment Q of +903 mb (Stone, IAEA, INDC(NDS)-0833, 2021). A site's number counts its element's sites in the structure's order.", "The isomer shift is against EuF₃, from the density at the nucleus by a straight line that is fitted to the measured shifts of 26 sites. It spreads the shifts of Eu(II) about half as widely again as they are measured. For Eu(III) it has held only in oxides and a fluoride. Beside Cl and Br, r²SCAN left that ion partly divalent, and its shift 4 mm/s too low. We haven't compared this nucleus's calculated couplings with measured ones.", "Spin–orbit coupling is left out, which can move the gradients at and beside Eu. In our tests it moved some heavy elements' by next to nothing, and Bi's in Bi₂Se₃ by over half.", "The gradients are those of the magnetic state, whose order, uneven filling of the orbitals or slight distortion can give a site a gradient or an asymmetry that the structure's symmetry forbids.", "In a metal, Eu that is really trivalent or of intermediate valence can come out too nearly divalent, with a shift that is several mm/s too low.", "The remaining notes are on the crystal's structure and ground state.", "r²SCAN puts Eu's filled 4f levels too high, which narrows the gap of a compound of divalent Eu or closes it, and its volume can be 5% too small. It also binds trivalent Eu too weakly, by about 0.6 eV for each Eu atom beyond its usual error, in our test against measurement.", "r²SCAN can choose the wrong magnetic order in a metal."], "caution": "The crystal's structure or ground state is in some doubt; see the notes after the results.", "values": {"sites": {"Eu1": {"isomer_shift_mm_per_s": -8.3, "quadrupole_coupling_mm_per_s": 6.09, "Vzz_1e21_V_per_m2": 4.84, "asymmetry": 0.65, "Vzz_axis": "along b"}, "Eu2": {"isomer_shift_mm_per_s": -8.7, "quadrupole_coupling_mm_per_s": 2.08, "Vzz_1e21_V_per_m2": 1.65, "asymmetry": 0.25, "Vzz_axis": "along b"}}, "mean_isomer_shift_mm_per_s": -8.5}, "structure": {"cell": {"a": 4.116, "b": 4.144, "c": 12.233}, "sites": [["Eu", "1a", 0, 0, 0], ["Eu", "2r", 0, 0.5, 0.2955], ["Pd", "1c", 0, 0, 0.5], ["Pd", "1h", 0.5, 0.5, 0.5], ["Pd", "2s", 0.5, 0, 0.1892], ["P", "2s", 0.5, 0, 0.3837], ["P", "2t", 0.5, 0.5, 0.0937]], "relaxed_in": "r²SCAN", "starting_structure": "a guess, made by putting other elements into another crystal's structure, and relaxing or resizing it with learned potentials"}, "ground_state": {"method": "r²SCAN", "program": "dft", "energy_above_hull_meV_per_atom": 0, "magnetic_order": "ferromagnetic", "kind_of_order_is_decided_in_this_method": false}, "notes_on_the_results": {"notes": ["No hyperfine field is given, since in our tests at Eu and Gd its contact part was 3 to 8 times the whole measured field.", "The remaining notes are on the crystal's structure and ground state.", "The magnetic order is undecided, since the lowest states are too close to rank with confidence."]}, "run_times": {"this_property": ["r²SCAN single point with electric field gradients, 2 runs (11 atoms, spin-polarised): 42 s (432 k-points) and 46 s (968 k-points) on 16 vCPUs."]}}